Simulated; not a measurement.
{"formula": "Hf2V3Ni", "space_group": "R-3m", "property": "electron–phonon coupling and superconductivity", "method": {"name": "Harmonic phonons and their coupling to the electrons by linear response in r²SCAN, without spin–orbit coupling, and then the isotropic Eliashberg equations, with an assumed μ* of 0.13, the conventional value (arXiv:cond-mat/9604124), which we take at the phonons' root mean square energy", "program": "dft", "known_error": "In our tests on 39 superconductors it gave 0.3 to 5.5 times the measured transition temperature, and typically 1.3 times, on 20 its λ was typically 1.5 times the value inferred from experiment, and a few metals that hardly superconduct, or don't, got transitions of up to 12 K."}, "notes": ["The mesh of phonons stands for a supercell 12 Å wide. The electrons' smearing of 0.4 eV, with which the phonons were calculated, can hide a weak charge-density wave. For the sums over the Fermi surface, the phonons and their coupling were interpolated onto a much denser mesh.", "In our test, V and two compounds of Ni got three to five times their measured transitions, and other crystals that are rich in V, Cr or Ni may too.", "Our own script gets the gap at 0 K, which is Δ and not 2Δ, from the isotropic transition by Mitrović's fit, the coherence length from that gap, and the penetration depth from λ and the plasma energy, as means over directions for a crystal without defects."], "caution": "Some of these results are doubtful; see the notes after them.", "structure": {"cell": {"a": 5.02, "c": 12.794}, "sites": [["Hf", "6c", 0, 0, 0.3738], ["V", "9d", 0.5, 0, 0.5], ["Ni", "3a", 0, 0, 0]], "relaxed_in": "r²SCAN", "starting_structure": "a calculated one from the Alexandria database"}, "values": {"electron_phonon_coupling_lambda": 0.68, "lambda_by_the_element_that_moves": {"Hf": 0.2, "V": 0.38, "Ni": 0.09}, "three_lowest_branches_share_of_lambda_percent": 30, "most_strongly_coupled_share_of_the_zone_that_gives_half_of_lambda_percent": 40, "superconducting_temperature_K": 4.3, "superconducting_temperature_at_other_mu_star_K": {"0.10": 6.0, "0.16": 3.0}, "superconducting_temperature_anisotropic_K": 4.8, "superconducting_temperature_by_mcmillans_formula_K": 4.8, "superconducting_temperature_by_allen_and_dynes_formula_K": 5.0, "superconducting_gap_meV": 0.67, "gap_spread_percent": 44, "london_penetration_depth_nm": 78, "coherence_length_nm": 48, "sommerfeld_coefficient_with_phonon_enhancement_mJ_per_K2_per_mol_of_formula_units": 23, "states_of_both_spins_at_fermi_level_per_eV_per_atom": 0.97, "plasma_energy_eV": 3.3, "root_mean_square_fermi_speed_1e6_m_per_s": 0.26, "coupling_weighted_logarithmic_mean_phonon_energy_meV": 17, "coupling_weighted_root_mean_square_phonon_energy_meV": 21, "lambda_times_mean_square_phonon_energy_meV2": 300, "phonon_energy_below_which_half_of_lambda_lies_meV": 20, "highest_phonon_energy_meV": 38}, "ground_state": {"method": "r²SCAN", "program": "dft", "energy_above_hull_meV_per_atom": 1, "magnetic_order": "none"}, "notes_on_the_results": {"notes": ["The density of states is averaged over much less than 0.1 eV, and a mean over that range differs from it.", "The anisotropic transition temperature is from equations that let the gap vary over the Fermi surface, and follow the density of states away from the Fermi level. At a quarter of that temperature, the middle 90% of the states at the Fermi level have gaps of 0.57 to 0.89 meV, a spread of 44% of their mean.", "With an eighth of the points on the mesh for the Fermi surface, λ comes out within 1%, and the transition within 0.1 K. The density of states on the mesh for the Fermi surface is 6% above the converged one, so λ is probably about as much too high. The figure that is given for the states at the Fermi level is the converged one, and not the mesh's. There were 2 runs, in which the phonons' mesh, the k-points and the Fermi surface's mesh stood for supercells of the following widths. At 12, 37 and 99 Å, the Fermi surface wasn't well resolved, and λ was 0.68. The run at 12, 37 and 148 Å gave this result. The phonons' own mesh wasn't refined. At q = (0, 0, 1.5) and q = (0.5, 0, 0.5) in the reciprocal axes of the cell that is given, where a distortion would double the primitive cell, the phonons are merely interpolated, so an instability there could be missed."]}, "run_times": {"this_property": ["r²SCAN single point, 2 runs (6 atoms): 7 s (98 k-points) and 19 s (1,024 k-points) on 4 vCPUs (Intel Xeon).", "r²SCAN relaxation (6 atoms, 432 k-points, 2 steps): 11 s on 4 vCPUs (Intel Xeon).", "r²SCAN DFPT electron–phonon coupling with its ground state, Boltzmann resistivity and Eliashberg equations, 2 runs (6 atoms, 432 k-points, 16-point q-mesh): 22 min (8,192-point fine k- and q-mesh) and 30 min (27,648-point fine k- and q-mesh) on 60 vCPUs (Intel Xeon).", "Together these used 52 vCPU-hours."]}}